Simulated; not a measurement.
{"formula": "C18H32CuN2O16", "space_group": "P-1", "property": "Bader charges", "method": {"name": "r²SCAN+rVV10, with Bader's analysis of the density", "program": "our DFT code", "known_error": "In our tests on over 100 crystals, our DFT code's and VASP's mean charges of an element differed by 0.01 e in the median, and by about 0.3 e at most, in perchlorates, where our DFT code's match a calculation with all the electrons."}, "notes": ["Sites are numbered by element in the order of the structure's list, and are given only where an element's atoms differ by 0.05 e or more.", "A Bader charge is not an oxidation state: in a salt it's usually smaller, and in an alloy it also counts how the atoms share the space.", "Our own script averages the atoms' charges, and gives any maximum of the density on a bond between two like atoms of a non-metal or metalloid to those atoms.", "The remaining notes are on the crystal's structure and ground state.", "r²SCAN binds monovalent Cu in oxides too weakly against divalent Cu and the metal, by about 0.1 eV for each Cu atom in our test against measurement. So it makes Cu₂O unstable against CuO and Cu, though the real one is stable.", "Without a U, the gap in r²SCAN+rVV10 of a compound with moments on an open d shell can be several times too narrow.", "r²SCAN+rVV10 can choose the wrong magnetic order, or give one to a crystal that really has none."], "caution": "The crystal's structure or ground state is in some doubt; see the notes after the results.", "structure": {"cell": {"a": 6.489, "b": 9.081, "c": 10.789, "alpha": 111.63, "beta": 98.95, "gamma": 94.76}, "sites": [["N", "2i", 0.2695, 0.3221, 0.613], ["H", "2i", 0.0121, 0.2407, 0.881], ["H", "2i", 0.0255, 0.0253, 0.3724], ["H", "2i", 0.1494, 0.2873, 0.0266], ["H", "2i", 0.1888, 0.5962, 0.2052], ["H", "2i", 0.2359, 0.6107, 0.8824], ["H", "2i", 0.2328, 0.596, 0.4236], ["H", "2i", 0.2475, 0.0257, 0.4926], ["H", "2i", 0.2976, 0.2467, 0.667], ["H", "2i", 0.3274, 0.8849, 0.9466], ["H", "2i", 0.2757, 0.0314, 0.3332], ["H", "2i", 0.3155, 0.1714, 0.8318], ["H", "2i", 0.3224, 0.4258, 0.8651], ["H", "2i", 0.3269, 0.7504, 0.2122], ["H", "2i", 0.3715, 0.0329, 0.7065], ["H", "2i", 0.38, 0.0135, 0.0988], ["H", "2i", 0.5034, 0.5959, 0.8844], ["Cu", "1a", 0, 0, 0], ["C", "2i", 0.1368, 0.2894, 0.2514], ["C", "2i", 0.192, 0.0732, 0.4165], ["C", "2i", 0.1991, 0.3513, 0.404], ["C", "2i", 0.2188, 0.251, 0.4758], ["C", "2i", 0.242, 0.5159, 0.4774], ["C", "2i", 0.2963, 0.584, 0.6186], ["C", "2i", 0.3046, 0.4816, 0.6885], ["C", "2i", 0.3445, 0.5299, 0.8388], ["C", "2i", 0.3536, 0.7639, 0.6871], ["O", "2i", 0.0588, 0.1426, 0.1923], ["O", "2i", 0.135, 0.2143, 0.9308], ["O", "2i", 0.1631, 0.3864, 0.1955], ["O", "2i", 0.1853, 0.7062, 0.2137], ["O", "2i", 0.2709, 0.9266, 0.0305], ["O", "2i", 0.3155, 0.8415, 0.6139], ["O", "2i", 0.3954, 0.1516, 0.7577], ["O", "2i", 0.444, 0.8216, 0.8113]], "relaxed_in": "r²SCAN+rVV10", "starting_structure": "a measured one from the Crystallography Open Database"}, "values": {"mean_charges_e": {"N": -1.37, "H": 0.39, "Cu": 1.29, "C": 0.5, "O": -1.26}, "charges_of_unlike_sites_e": {"H1": 0.64, "H2": 0.09, "H3": 0.63, "H4": 0.62, "H5": 0.09, "H6": 0.14, "H7": 0.06, "H8": 0.55, "H9": 0.64, "H10": 0.09, "H11": 0.64, "H12": 0.06, "H13": 0.63, "H14": 0.64, "H15": 0.65, "H16": 0.1, "C1": 1.76, "C2": 0.01, "C3": 0.01, "C4": 0.51, "C5": -0.03, "C6": 0.01, "C7": 0.5, "C8": -0.01, "C9": 1.78, "O1": -1.22, "O2": -1.28, "O3": -1.28, "O4": -1.25, "O5": -1.23, "O6": -1.26, "O7": -1.29, "O8": -1.28}, "mean_basin_volumes_Å3": {"N": 14.2, "H": 3.6, "Cu": 9.6, "C": 8.2, "O": 17.0}}, "ground_state": {"method": "r²SCAN+rVV10", "program": "our DFT code", "energy_above_hull_meV_per_atom": 119, "magnetic_order": "ferromagnetic", "kind_of_order_is_decided_in_this_method": false}, "notes_on_the_results": {"notes": ["The remaining notes are on the crystal's structure and ground state.", "Its volume ends 7% smaller than in the measured structure from which it began. The calculation leaves out thermal and zero-point expansion.", "The magnetic order is undecided, since the lowest states are too close to rank with confidence."]}, "run_times": {"this_property": ["Our DFT code, r²SCAN+rVV10 single point with Bader charges (69 atoms, 96 k-points, spin-polarised): 1.9 min on 16 vCPUs (AMD EPYC)."]}}